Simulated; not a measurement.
{"formula": "Rb2ReI2Br4", "space_group": "I4/m", "property": "altermagnetism and spin splitting", "method": {"name": "r²SCAN+rVV10", "program": "dft", "known_error": "Its classing of a given order agreed with a second analysis for all 137 antiferromagnets in our tests, so it is as sure as the calculated order and structure."}, "notes": ["The values leave out spin–orbit coupling.", "The remaining notes are on the crystal's structure and ground state.", "Without a U, the gap in r²SCAN+rVV10 of a compound with moments on an open d shell can be several times too narrow.", "With spin–orbit coupling a gap in r²SCAN+rVV10 is usually too narrow, so it needn't be nearer the real one than the gap without.", "The magnetic orders were compared without spin–orbit coupling, which is strong on Re, and can change which is lowest.", "r²SCAN+rVV10 can choose the wrong magnetic order, or give one to a crystal that really has none."], "structure": {"cell": {"a": 7.528, "c": 10.949}, "sites": [["Rb", "4d", 0, 0.5, 0.25], ["Re", "2a", 0, 0, 0], ["I", "4e", 0, 0, 0.2498], ["Br", "8h", 0.2093, 0.2612, 0]], "relaxed_in": "r²SCAN+rVV10", "starting_structure": "a calculated one, made by putting other elements into a structure from the Materials Project or the Crystallography Open Database and relaxing it with the learned potential PET-OMat"}, "values": {"is_altermagnet": false, "largest_spin_moment_within_a_sphere_μB": 1.97}, "ground_state": {"method": "r²SCAN+rVV10", "program": "dft", "energy_above_hull_meV_per_atom": 9, "magnetic_order": "antiferromagnetic"}, "notes_on_the_results": {"notes": ["In the calculated order, spins are parallel out to 7.53 Å, and opposed in all of the Re–Re pairs at 7.64 Å and in none at 10.65 Å. The real crystal's pattern can be another.", "It isn't an altermagnet, since a translation takes one spin's atoms to the other's, which makes the two spins' bands the same at every k-point. None of the orders that were searched is one."]}}